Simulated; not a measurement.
{"material": "amorphous SiO₂/largely crystalline HfO₂ with an oxide layer of 75% Gd and 25% Ca", "family": "dipole layers between amorphous silica and largely crystalline hafnia", "design": {"dopant": "Gd", "codopant": "Ca", "share": 25}, "added_cations_1e14_per_cm2": {"Ca": 1.81, "Gd": 5.44}, "method": "Learned potentials made this structure. NEP89 quenched the two films, and PET-MAD relaxed them, and then, with every mass set to 25 u, melted the middle of the stack at 5000 K, held it at 3200 K for 4.5 ps, cooled it to 1400 K in 9 ps and then to 100 K, and relaxed it. r²SCAN in VASP at 420 eV (PAW, Γ point, dipole correction) then relaxed it for up to 12 steps, towards 0.12 eV/Å. Atoms tagged 0 stayed where the potentials put them, and those tagged 2 moved as one body. A threshold shift is the vacuum step of a blank, which is the same stack with a layer of HfO₂, less this stack's. The learned potential is poor for open 4f shells, so it melted Y in place of Gd, and only the DFT relaxation tells the two apart. There Gd is trivalent, with its 4f electrons held in the core, so their levels are left out of the gap. Our DFT code has no PAW file of Eu, Gd or Yb with 4f in the core, so VASP calculated these cells. The undoped ones are our DFT code's.", "check_against_measurements": "This method missed its check: for six elements, differences between mean shifts were 0.32 V off, where 0.25 was allowed and predicting no change gives 0.44. That supports a large change's direction, and not its size. The other quantities are unchecked. No measured shift was compared for Ca. Measured with Gd alone, in other stacks: about −0.35 V from a cap of unknown dose, though +0.11 V without the gate's silicon overlayer (Caraveo-Frescas et al., Applied Physics Letters, 2012).", "limits": "There is no silicon channel, gate metal or fixed charge, and the layer was put at the interface by hand. The potentials have no explicit long-range electrostatics. PET-MAD's energies favour large dipoles more than r²SCAN's do, so it probably exaggerates differences between layers. The slab's free faces can set its gap. The melt's height is fixed by an assumed volume for each oxide, which the added thickness mostly repeats.", "note": "This is one small glass. Its step scatters from glass to glass by 0.6 to 1.2 V, depending on the layer, so only the mean of many is a prediction. A state's shares are of its weight inside VASP's PAW spheres, and another division would give other shares.", "zero_of_the_shifts": "The blank only adds HfO₂ to HfO₂, which should shift nothing, yet its vacuum step lies 0.26 ± 0.05 V from that of the stack with no layer, for an unknown cause. So the zero of these shifts is unsure by about that much, and those from the blank were mostly more negative than the measured ones.", "threshold_shift_of_all_cells_V": {"mean": -0.67, "standard_error": 0.079, "cells": 127, "mean_from_the_stack_with_no_layer": -0.409}, "r2SCAN": {"vacuum_step_hafnia_less_silica_eV": -0.174, "slab_gap_eV": 3.951, "highest_filled_state_shares": {"O": 0.89, "Si": 0.0, "Hf": 0.04, "Gd": 0.05, "Ca": 0.01}, "lowest_empty_state_shares": {"O": 0.32, "Si": 0.15, "Hf": 0.03, "Gd": 0.45, "Ca": 0.04}, "threshold_shift_V": -0.842, "largest_force_left_eV_per_angstrom": 0.287, "dopants": {"Ca": {"effective_coordination_number": 4.81, "oxygen_bond_angstrom": 2.365, "share_of_its_oxygens_on_Si": 0.6, "share_of_its_oxygens_on_Hf": 0.4}, "Gd": {"effective_coordination_number": 5.57, "oxygen_bond_angstrom": 2.313, "share_of_its_oxygens_on_Si": 0.5, "share_of_its_oxygens_on_Hf": 0.54}}, "Si_O_Si_bridges": 41, "oxygens_on_one_Si": 13, "O_O_bonds": 0}, "structure_from_the_learned_potentials": {"cell_angstrom": [10.5, 10.5, 29.0], "elements": "O Si O O O Si Si Si Si O O Si O O O O Si O O O O O O Si O Si O O O O O Si O O O O Si O O Si O O Si O Si Si O O O Si Si Si Si O Si Si O Si O O O Si Si O O O O O O O O O O Hf O O O Hf Hf Hf O O O Hf O O O O Hf Hf Hf Hf O Hf Hf O O O O O Hf Hf O O O Hf Hf Hf O O O O O O O Hf O O O O O O O Hf O O Hf Hf Hf O O Hf O O O O Hf O O O O O O Hf O Gd O Gd O O O O Ca O Ca O Gd Gd O Gd O Gd O", "tags": "1001110111111100000110001101011101111010101110000101000111010000011100012222111221212111111121221122212122212222111211122112121221112211221122121111111111111111111", "positions_angstrom": [[5.325, 0.565, 11.414], [4.524, 10.298, 5.919], [1.972, 4.996, 6.465], [3.179, 10.437, 9.991], [2.074, 3.634, 10.754], [8.352, 3.659, 12.117], [3.104, 3.962, 7.035], [2.258, 9.122, 10.931], [6.048, 9.612, 11.278], [0.978, 8.838, 10.032], [1.394, 6.285, 12.496], [0.811, 0.413, 12.957], [7.344, 3.812, 13.41], [7.418, 3.999, 10.855], [4.598, 0.019, 7.557], [3.506, 0.895, 5.255], [0.924, 6.164, 6.93], [7.426, 4.479, 6.312], [9.435, 8.549, 8.629], [4.82, 0.775, 15.135], [7.561, 10.025, 11.686], [1.912, 10.171, 6.86], [0.801, 6.593, 8.499], [9.848, 1.529, 6.263], [3.302, 7.971, 10.943], [2.072, 2.946, 12.25], [3.828, 8.836, 5.694], [9.659, 4.644, 12.234], [4.62, 3.964, 6.368], [9.577, 7.009, 13.485], [4.492, 4.542, 11.02], [0.012, 7.642, 9.477], [3.237, 8.404, 8.213], [3.4, 1.907, 12.124], [9.006, 8.158, 16.18], [5.703, 4.333, 15.224], [4.007, 1.225, 10.816], [7.57, 10.186, 7.512], [2.561, 3.74, 13.518], [2.565, 8.672, 6.739], [1.966, 10.065, 12.17], [9.697, 3.078, 6.67], [2.529, 6.612, 13.692], [5.882, 8.395, 12.293], [10.272, 6.208, 12.269], [2.15, 1.126, 6.138], [9.974, 0.565, 7.576], [9.91, 5.659, 6.546], [6.497, 2.114, 6.899], [3.507, 3.848, 9.954], [7.138, 0.727, 6.328], [8.79, 0.55, 11.416], [8.919, 4.444, 7.018], [8.658, 4.427, 8.636], [4.135, 9.626, 8.842], [7.264, 4.858, 9.478], [5.464, 9.195, 9.742], [7.333, 3.979, 15.131], [6.092, 4.233, 8.514], [0.828, 1.949, 12.414], [2.488, 2.455, 7.034], [8.942, 10.105, 8.394], [6.124, 3.7, 6.971], [1.508, 7.546, 6.256], [8.492, 1.073, 5.484], [6.766, 6.307, 9.923], [8.938, 0.398, 9.818], [9.95, 6.856, 10.776], [3.309, 4.565, 8.5], [6.03, 0.002, 5.383], [0.724, 1.404, 5.406], [4.102, 2.319, 9.654], [3.398, 2.776, 21.927], [5.148, 3.893, 22.208], [10.401, 5.303, 21.726], [5.142, 5.264, 23.677], [3.409, 4.252, 17.99], [6.893, 0.313, 19.624], [6.906, 5.556, 19.58], [6.901, 1.31, 23.317], [6.899, 0.053, 21.736], [8.598, 1.436, 19.536], [1.647, 0.013, 23.689], [5.063, 2.889, 18.521], [6.896, 8.027, 21.918], [5.177, 9.415, 19.985], [1.668, 9.418, 20.036], [3.347, 1.747, 18.079], [1.67, 8.21, 18.308], [3.361, 0.316, 19.624], [10.398, 5.49, 19.552], [1.62, 2.845, 18.437], [3.386, 5.304, 21.726], [6.377, 0.24, 16.165], [8.652, 3.891, 22.211], [8.645, 5.266, 23.678], [1.567, 1.452, 19.894], [5.049, 4.153, 20.112], [8.654, 0.014, 23.688], [5.149, 0.014, 23.691], [5.146, 9.144, 22.218], [3.407, 5.607, 19.595], [3.395, 0.052, 21.734], [1.419, 8.77, 16.375], [10.401, 2.776, 21.928], [3.392, 6.555, 23.312], [1.649, 3.894, 22.214], [10.309, 0.348, 19.632], [10.4, 0.054, 21.73], [10.394, 8.028, 21.921], [5.152, 2.456, 23.737], [1.641, 7.707, 23.741], [8.682, 4.195, 19.991], [10.448, 6.859, 17.935], [5.116, 1.465, 19.973], [3.4, 1.307, 23.317], [6.67, 4.16, 18.138], [8.578, 9.414, 20.09], [10.283, 9.426, 18.238], [1.651, 2.456, 23.745], [5.146, 7.704, 23.739], [1.675, 6.657, 19.755], [6.445, 1.487, 17.846], [6.893, 6.557, 23.307], [0.072, 4.183, 17.952], [6.891, 5.302, 21.722], [5.189, 8.216, 18.27], [8.646, 9.144, 22.214], [10.4, 1.305, 23.318], [8.025, 10.368, 15.147], [3.377, 9.522, 18.079], [8.612, 8.084, 18.275], [6.902, 2.777, 21.924], [8.642, 7.706, 23.738], [6.853, 6.982, 18.022], [1.661, 4.115, 20.048], [1.644, 9.144, 22.215], [3.394, 8.027, 21.927], [0.105, 1.511, 17.728], [7.719, 2.587, 15.842], [1.645, 5.264, 23.688], [8.65, 2.457, 23.744], [7.039, 9.549, 18.021], [10.394, 6.558, 23.311], [1.912, 6.01, 15.092], [4.715, 3.837, 13.301], [1.056, 0.271, 14.515], [5.001, 6.71, 11.214], [8.433, 5.072, 15.586], [8.681, 6.674, 19.75], [5.123, 6.677, 19.793], [5.268, 8.901, 16.278], [7.941, 8.562, 13.86], [8.66, 2.069, 11.912], [3.907, 5.579, 16.15], [2.9, 8.157, 13.921], [10.154, 10.161, 16.135], [3.274, 9.626, 15.428], [4.032, 5.938, 13.316], [10.194, 6.377, 15.719], [3.468, 6.99, 17.88], [8.596, 2.987, 17.896], [9.9, 10.328, 12.375]]}, "structure_after_r2SCAN": {"cell_angstrom": [10.5, 10.5, 29.0], "elements": "O Si O O O Si Si Si Si O O Si O O O O Si O O O O O O Si O Si O O O O O Si O O O O Si O O Si O O Si O Si Si O O O Si Si Si Si O Si Si O Si O O O Si Si O O O O O O O O O O Hf O O O Hf Hf Hf O O O Hf O O O O Hf Hf Hf Hf O Hf Hf O O O O O Hf Hf O O O Hf Hf Hf O O O O O O O Hf O O O O O O O Hf O O Hf Hf Hf O O Hf O O O O Hf O O O O O O Hf O Gd O Gd O O O O Ca O Ca O Gd Gd O Gd O Gd O", "tags": "1001110111111100000110001101011101111010101110000101000111010000011100012222111221212111111121221122212122212222111211122112121221112211221122121111111111111111111", "positions_angstrom": [[5.118, 0.501, 11.508], [4.524, 10.298, 5.919], [1.972, 4.996, 6.465], [3.107, 10.35, 9.974], [1.906, 3.64, 10.513], [8.184, 3.527, 12.056], [3.104, 3.962, 7.035], [2.242, 8.987, 10.938], [5.888, 9.57, 11.312], [0.94, 8.722, 10.084], [1.114, 6.304, 12.394], [0.679, 0.395, 12.696], [7.111, 3.946, 13.216], [7.402, 3.603, 10.663], [4.598, 0.019, 7.557], [3.506, 0.895, 5.255], [0.924, 6.164, 6.93], [7.426, 4.479, 6.312], [9.435, 8.549, 8.629], [4.533, 1.454, 14.702], [7.418, 9.948, 11.61], [1.912, 10.171, 6.86], [0.801, 6.593, 8.499], [9.848, 1.529, 6.263], [3.317, 7.866, 10.939], [1.724, 2.894, 11.95], [3.828, 8.836, 5.694], [9.494, 4.526, 12.105], [4.62, 3.964, 6.368], [9.232, 6.89, 13.364], [4.347, 4.331, 11.112], [-0.051, 7.586, 9.473], [3.237, 8.404, 8.213], [3.08, 1.853, 11.984], [8.661, 8.408, 15.846], [5.439, 4.434, 15.08], [3.864, 1.172, 10.788], [7.57, 10.186, 7.512], [2.0, 3.604, 13.324], [2.565, 8.672, 6.739], [1.906, 9.948, 12.172], [9.697, 3.078, 6.67], [2.199, 6.545, 13.625], [5.695, 8.388, 12.363], [9.993, 6.131, 12.169], [2.15, 1.126, 6.138], [9.974, 0.565, 7.576], [9.91, 5.659, 6.546], [6.497, 2.114, 6.899], [3.436, 3.781, 9.918], [7.138, 0.727, 6.328], [8.65, 0.471, 11.425], [8.919, 4.444, 7.018], [8.658, 4.427, 8.636], [4.135, 9.626, 8.842], [7.261, 4.741, 9.523], [5.44, 9.225, 9.74], [7.027, 4.055, 14.895], [6.092, 4.233, 8.514], [0.582, 1.762, 11.816], [2.488, 2.455, 7.034], [8.942, 10.105, 8.394], [6.124, 3.7, 6.971], [1.508, 7.546, 6.256], [8.492, 1.073, 5.484], [6.744, 6.09, 10.211], [8.886, 0.395, 9.826], [9.744, 6.772, 10.667], [3.309, 4.565, 8.5], [6.03, 0.002, 5.383], [0.724, 1.404, 5.406], [4.011, 2.238, 9.604], [2.983, 3.274, 21.484], [4.733, 4.391, 21.766], [9.986, 5.801, 21.284], [4.726, 5.762, 23.234], [3.054, 4.737, 17.602], [6.481, 0.797, 19.204], [6.482, 6.032, 19.162], [6.486, 1.808, 22.875], [6.484, 0.551, 21.293], [8.186, 1.895, 19.145], [1.232, 0.511, 23.247], [4.655, 3.357, 18.129], [6.48, 8.525, 21.476], [4.776, 9.916, 19.538], [1.249, 9.927, 19.604], [2.94, 2.236, 17.653], [1.28, 8.664, 17.952], [2.948, 0.817, 19.192], [10.009, 5.985, 19.195], [1.245, 3.347, 18.009], [2.971, 5.802, 21.284], [6.086, 0.735, 15.75], [8.237, 4.389, 21.768], [8.23, 5.764, 23.235], [1.179, 1.953, 19.46], [4.645, 4.665, 19.694], [8.238, 0.512, 23.245], [4.734, 0.512, 23.248], [4.731, 9.642, 21.775], [3.03, 6.097, 19.187], [2.98, 0.55, 21.291], [0.996, 9.05, 15.98], [9.986, 3.274, 21.486], [2.977, 7.053, 22.869], [1.234, 4.392, 21.772], [9.918, 0.85, 19.2], [9.985, 0.552, 21.287], [9.979, 8.526, 21.479], [4.737, 2.954, 23.295], [1.226, 8.205, 23.299], [8.319, 4.68, 19.566], [10.06, 7.39, 17.695], [4.683, 1.961, 19.593], [2.985, 1.805, 22.875], [6.27, 4.6, 17.765], [8.179, 9.887, 19.663], [9.87, 9.933, 17.797], [1.236, 2.954, 23.302], [4.731, 8.202, 23.297], [1.319, 7.149, 19.379], [5.943, 1.898, 17.468], [6.478, 7.055, 22.864], [-0.277, 4.771, 17.498], [6.476, 5.8, 21.28], [4.798, 8.718, 17.869], [8.231, 9.642, 21.771], [9.985, 1.803, 22.875], [7.635, 10.578, 14.749], [2.956, 10.008, 17.637], [8.211, 8.552, 17.912], [6.487, 3.276, 21.481], [8.227, 8.204, 23.296], [6.434, 7.457, 17.591], [1.242, 4.608, 19.615], [1.229, 9.642, 21.772], [2.979, 8.525, 21.485], [-0.282, 2.049, 17.353], [7.389, 2.602, 15.512], [1.23, 5.762, 23.246], [8.235, 2.955, 23.302], [6.69, 10.03, 17.591], [9.979, 7.056, 22.869], [1.55, 5.993, 15.015], [4.209, 3.398, 13.523], [0.923, 0.633, 14.244], [4.912, 6.475, 11.505], [8.14, 5.049, 15.516], [8.234, 7.137, 19.35], [4.738, 7.185, 19.374], [4.916, 9.42, 15.871], [7.598, 8.541, 13.82], [8.472, 1.916, 12.122], [3.821, 6.046, 15.836], [2.718, 8.052, 13.924], [9.754, 10.515, 15.68], [2.86, 9.894, 15.104], [3.656, 5.769, 13.367], [9.91, 6.471, 15.627], [3.097, 7.494, 17.487], [8.277, 3.469, 17.547], [9.769, 10.172, 12.327]]}, "run_times": ["melt and quench of 2 cells with the learned potential PET-MAD, 64 runs (163 atoms): 2,271 to 5,568 s each on 4 vCPUs (AMD EPYC, Intel Xeon).", "r²SCAN relaxation in VASP, 127 runs (163 atoms): 936 to 10,244 s each on 16 vCPUs (AMD EPYC, Intel Xeon).", "HSE06 single point in VASP, 4 runs (163 atoms): 1,462 to 2,427 s each on 16 vCPUs (AMD EPYC, Intel Xeon)."]}